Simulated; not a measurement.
{"formula": "LaRh2Bi", "space_group": "Pnma", "property": "plasma frequency and Fermi velocity", "method": {"name": "r²SCAN", "program": "The DFT code and BoltzTraP2 26.3.1", "known_error": "In our tests on 28 metals, its plasma frequencies missed the measured ones by 13% in the median and were mostly too high, most of all in the magnets Fe and FeSn, at 1.7 and 2.6 times the measured."}, "notes": ["BoltzTraP2 interpolated the bands from 735 irreducible k-points. The sums over the Fermi surface are at 300 K, without spin–orbit coupling. The plasma frequency is Drude's, unscreened. All electrons are taken to have one mean free path λ, which isn't calculated. Correlations that make electrons heavier are left out."], "values": {"plasma_frequency_eV": 2.91, "rms_fermi_velocity_1e5_m_per_s": 2.96, "resistivity_times_mean_free_path_1e-16_ohm_m2": 18.4, "lowest_plasma_frequency_eV": 2.47, "highest_plasma_frequency_eV": 3.47, "resistivity_times_mean_free_path_along_best_axis_1e-16_ohm_m2": 12.7, "resistivity_times_mean_free_path_along_worst_axis_1e-16_ohm_m2": 27.4}, "structure": {"cell": {"a": 7.101, "b": 4.653, "c": 10.477}, "sites": [["La", "4c", 0.2106, 0.25, 0.1527], ["Rh", "4c", 0.0453, 0.25, 0.9108], ["Rh", "4c", 0.2277, 0.25, 0.4456], ["Bi", "4c", 0.4433, 0.25, 0.8633]], "relaxed_in": "r²SCAN", "starting_structure": "a calculated one from the Alexandria database"}, "ground_state": {"method": "r²SCAN", "program": "dft", "energy_above_hull_meV_per_atom": 98, "magnetic_order": "none"}, "notes_on_the_results": {"notes": ["The plasma frequency is 3.47 eV along b, 2.71 along a and 2.47 along c, with a root mean square of 2.91. On their own k-mesh, these sums have 0.80 states per eV and atom at the Fermi level.", "The resistivity times λ is 12.7 × 10⁻¹⁶ Ω m² along b, 20.9 along a and 27.4 along c, with a harmonic mean of 18.4."]}, "run_times": {"this_property": ["r²SCAN single point with band energies, 7 runs (16 atoms, 140 k-points): from 22 s (bands at 48 k-points) to 2.1 min (bands at 735 k-points) on 16 vCPUs (Intel Xeon), summing to 7.2 min.", "BoltzTraP2, band interpolation and Boltzmann transport, 4 runs (16 atoms, 9 bands): from 3 s (48 irreducible k-points) to 8 s (735 irreducible k-points) on 4 vCPUs (AMD EPYC), summing to 20 s.", "Together these used 2.0 vCPU-hours."]}}